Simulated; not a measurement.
{"formula": "MoFe4Cu", "space_group": "F-43m", "property": "optical response and colour of a metal", "method": {"name": "r²SCAN", "program": "dft", "known_error": "In our tests on 21 metals, its reflectance near 633 nm missed the measured one by 4 percentage points in the median, but by 19 to 28 in copper, TiN and AuAl₂, and in an earlier test by 38 in VN."}, "notes": ["The spectrum is that of independent particles, without local fields or spin–orbit coupling. The free electrons' damping isn't calculated, but taken as 0.1 eV. The transitions between bands are smeared by 0.1 eV, and their lifetimes, which would smooth peaks and dips, are left out.", "A reflectance is a flat surface's at normal incidence, and the colour is that of its mirror reflection in daylight. They and ε are means over polarisations. The film is free-standing and has that mean ε, and the sunlight is AM1.5G. The sphere is far smaller than the wavelength, and a value for a range is a mean over photon energy. The dip is the lowest clear local minimum from 390 to 750 nm, and its place is only rough.", "These are the figures of the magnetic order that is given, and can change much with that order. The plasma energy and colour can be far off if the moments are false.", "The lowest plasmon is taken as the first energy at which ε₁ rises through zero with an ε₂ under 2, or under 5 if that zero is sharp. The strongest peak of energy loss can lie far higher. Over 8 eV ε₁ often grazes zero, so the plasmon can be many eV wide, and another zero could have counted. Its energy hasn't been tested against measurement.", "The remaining notes are on the crystal's structure and ground state.", "r²SCAN puts the magnetic metals Cr, Fe and Co too low in energy beside many of their compounds, so one that has been made can seem unstable, most of all where that element is among its competing phases.", "r²SCAN can give a metal moments that are too large, or that the real one lacks, and can choose the wrong order."], "structure": {"cell": {"a": 6.648}, "sites": [["Mo", "4a", 0, 0, 0], ["Fe", "16e", 0.6245, 0.6245, 0.6245], ["Cu", "4c", 0.25, 0.25, 0.25]], "relaxed_in": "r²SCAN", "starting_structure": "a calculated one from the Alexandria database"}, "values": {"unscreened_plasma_energy_of_free_electrons_eV": 2.75, "lowest_plasmon_eV": 11.48, "interband_onset_eV": null, "reflectance_percent": {"450 nm": 59, "550 nm": 56, "633 nm": 58, "650 nm": 58}, "permittivity_at_633_nm": {"ε1": 1.4, "ε2": 28}, "dip_in_reflectance": {"wavelength_nm": 560, "reflectance_percent": 56}, "interband_ε2": {"0.5 eV": 87, "0.75 eV": 80, "1 eV": 56, "1.25 eV": 40, "1.5 eV": 34, "2 eV": 27, "3 eV": 23, "5 eV": 9.0}, "colour_CIELAB": {"L*": 80, "a*": 1, "b*": -1, "C*": 2}, "sunlight_absorbed_by_an_opaque_piece_percent": 38, "daylight_through_a_10_nm_film_percent": 16, "absorption_of_a_small_sphere_in_water_um2_per_um3": {"400 to 700 nm": 10, "700 to 1350 nm": 3.8}, "mean_interband_ε2_from_800_to_2500_nm": 58}, "ground_state": {"method": "r²SCAN", "program": "dft", "energy_above_hull_meV_per_atom": 219, "magnetic_order": "ferrimagnetic"}, "notes_on_the_results": {"notes": ["The mean ε₁ first rises through zero at 0.25 eV, but with an ε₂ of 162 that is too damped to count as a plasmon. The lowest zero that is sharp, or has little loss, is the plasmon at 11.48 eV.", "The mean ε₂ of the transitions between bands is already over 1 at 0.3 eV, the lowest energy that is looked at, so no onset is given. A clear window, in which it stays under 1 just above the plasmon, is looked for only where the plasmon lies under 5 eV.", "The absorption of a small sphere of it in water has no strong, clear peak between 0.5 and 5 eV, but rises to 54 μm² per μm³ by 5 eV. The sphere's plasmon needs ε₁ near −3.5 and a small ε₂."]}, "run_times": {"this_property": ["r²SCAN single point with independent-particle optics (6 atoms, 11×11×11 k-mesh, 103 bands, k·p interpolation between the k-points, spin-polarised): 90 s on 4 vCPUs (AMD EPYC)."]}}